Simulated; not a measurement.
{"formula": "SrMo6S8", "space_group": "R-3", "property": "shifts of the vibrations at Γ with pressure", "method": {"name": "harmonic modes at Γ, from force constants by displacements in r²SCAN, in cells with 2% less and more volume, with the shape and atoms relaxed, in the same magnetic order", "program": "The DFT code, with our own scripts for the modes and their slopes", "known_error": "In our only test on a metal, Sb, the slope was nearly twice the measured one, while in 14 insulators without moments, half of 62 measured slopes, all under 10 cm⁻¹ per GPa, were met within 0.4."}, "notes": ["A Grüneisen parameter is −d ln ν/d ln V, and a slope is that times the frequency over the bulk modulus, both at zero pressure and 0 K.", "In our tests, two codes' Grüneisen parameters differed by up to 0.15 for lines above 170 cm⁻¹, and mostly by up to 0.4 for those from 90 to 150, and none under 90 was compared. For a line near 90 cm⁻¹ that pressure softens fast, they were −5.9 and −4.4.", "In our tests on 20 non-magnetic metals in r²SCAN, 1.5 times the k-points along each axis changed the highest line's Grüneisen parameter by 3% or less in 18, and by 10 and 14% in the other two.", "The k-points can move a metal's low modes far: in our tests a denser mesh raised one by half in one metal, and made a large imaginary one real in another."], "caution": "Some of these results are doubtful; see the notes after them.", "structure": {"cell": {"a": 9.314, "c": 11.624}, "sites": [["Sr", "3a", 0, 0, 0], ["Mo", "18f", 0.0134, 0.1704, 0.4053], ["S", "6c", 0, 0, 0.2467], ["S", "18f", 0.0115, 0.3768, 0.2517]], "relaxed_in": "r²SCAN", "starting_structure": "a measured one from the Crystallography Open Database"}, "values": {"highest_mode_slope_cm-1_per_GPa": 4.4, "highest_mode_gruneisen_parameter": 0.6, "least_gruneisen_parameter_of_modes_from_50_cm-1": null, "modes": [{"frequency_cm-1": 64, "symmetry": "Eu", "allowed_in": "infrared", "gruneisen_parameter": 7.2, "slope_cm-1_per_GPa": 7.8, "kinetic_energy_and_motion": "Sr 90%"}, {"frequency_cm-1": 110, "symmetry": "Eg", "allowed_in": "Raman", "gruneisen_parameter": 0.5, "slope_cm-1_per_GPa": 1.0, "kinetic_energy_and_motion": "Mo 54%, S 46%"}, {"frequency_cm-1": 124, "symmetry": "Ag", "allowed_in": "Raman", "gruneisen_parameter": 0.7, "slope_cm-1_per_GPa": 1.5, "kinetic_energy_and_motion": "Mo 62%, S 38%"}, {"frequency_cm-1": 147, "symmetry": "Au", "allowed_in": "infrared", "gruneisen_parameter": 1.4, "slope_cm-1_per_GPa": 3.5, "kinetic_energy_and_motion": "Sr 87%"}, {"frequency_cm-1": 155, "symmetry": "Eg", "allowed_in": "Raman", "gruneisen_parameter": null, "slope_cm-1_per_GPa": null, "kinetic_energy_and_motion": "Mo 68%, S 32%"}, {"frequency_cm-1": 165, "symmetry": "Eu", "allowed_in": "infrared", "gruneisen_parameter": 0.9, "slope_cm-1_per_GPa": 2.5, "kinetic_energy_and_motion": "Mo 53%, S 46%"}, {"frequency_cm-1": 176, "symmetry": "Au", "allowed_in": "infrared", "gruneisen_parameter": 1.74, "slope_cm-1_per_GPa": 5.1, "kinetic_energy_and_motion": "Mo 54%, S 46%"}, {"frequency_cm-1": 201, "symmetry": "Ag", "allowed_in": "Raman", "gruneisen_parameter": -0.74, "slope_cm-1_per_GPa": -2.5, "kinetic_energy_and_motion": "S 52%, Mo 48%"}, {"frequency_cm-1": 207, "symmetry": "Eu", "allowed_in": "infrared", "gruneisen_parameter": 2.24, "slope_cm-1_per_GPa": 7.7, "kinetic_energy_and_motion": "Mo 62%, S 37%"}, {"frequency_cm-1": 221, "symmetry": "Eg", "allowed_in": "Raman", "gruneisen_parameter": -0.32, "slope_cm-1_per_GPa": -1.2, "kinetic_energy_and_motion": "Mo 54%, S 46%"}, {"frequency_cm-1": 237, "symmetry": "Eu", "allowed_in": "infrared", "gruneisen_parameter": 1.57, "slope_cm-1_per_GPa": 6.2, "kinetic_energy_and_motion": "S 76%, Mo 24%"}, {"frequency_cm-1": 239, "symmetry": "Au", "allowed_in": "infrared", "gruneisen_parameter": 1.63, "slope_cm-1_per_GPa": 6.5, "kinetic_energy_and_motion": "Mo 54%, S 46%; stretches Mo–S"}, {"frequency_cm-1": 244, "symmetry": "Au", "allowed_in": "infrared", "gruneisen_parameter": 2.68, "slope_cm-1_per_GPa": 10.9, "kinetic_energy_and_motion": "Mo 64%, S 35%"}, {"frequency_cm-1": 251, "symmetry": "Eu", "allowed_in": "infrared", "gruneisen_parameter": 0.91, "slope_cm-1_per_GPa": 3.8, "kinetic_energy_and_motion": "S 67%, Mo 32%"}, {"frequency_cm-1": 252, "symmetry": "Ag", "allowed_in": "Raman", "gruneisen_parameter": 0.29, "slope_cm-1_per_GPa": 1.2, "kinetic_energy_and_motion": "S 73%, Mo 27%"}, {"frequency_cm-1": 254, "symmetry": "Eg", "allowed_in": "Raman", "gruneisen_parameter": null, "slope_cm-1_per_GPa": null, "kinetic_energy_and_motion": "S 84%, Mo 16%"}, {"frequency_cm-1": 265, "symmetry": "Au", "allowed_in": "infrared", "gruneisen_parameter": 0.51, "slope_cm-1_per_GPa": 2.3, "kinetic_energy_and_motion": "S 60%, Mo 40%; stretches Mo–S"}, {"frequency_cm-1": 267, "symmetry": "Eg", "allowed_in": "Raman", "gruneisen_parameter": 0.13, "slope_cm-1_per_GPa": 0.6, "kinetic_energy_and_motion": "S 56%, Mo 44%; stretches Mo–S"}, {"frequency_cm-1": 268, "symmetry": "Ag", "allowed_in": "Raman", "gruneisen_parameter": 0.45, "slope_cm-1_per_GPa": 2.0, "kinetic_energy_and_motion": "Mo 54%, S 46%"}, {"frequency_cm-1": 287, "symmetry": "Ag", "allowed_in": "Raman", "gruneisen_parameter": null, "slope_cm-1_per_GPa": null, "kinetic_energy_and_motion": "Mo 85%, S 15%"}, {"frequency_cm-1": 289, "symmetry": "Eg", "allowed_in": "Raman", "gruneisen_parameter": 0.39, "slope_cm-1_per_GPa": 1.9, "kinetic_energy_and_motion": "S 67%, Mo 33%"}, {"frequency_cm-1": 301, "symmetry": "Eu", "allowed_in": "infrared", "gruneisen_parameter": 0.28, "slope_cm-1_per_GPa": 1.4, "kinetic_energy_and_motion": "Mo 50%, S 50%; stretches Mo–S"}, {"frequency_cm-1": 341, "symmetry": "Au", "allowed_in": "infrared", "gruneisen_parameter": 0.65, "slope_cm-1_per_GPa": 3.7, "kinetic_energy_and_motion": "S 93%; stretches Mo–S"}, {"frequency_cm-1": 353, "symmetry": "Eu", "allowed_in": "infrared", "gruneisen_parameter": 0.95, "slope_cm-1_per_GPa": 5.6, "kinetic_energy_and_motion": "S 91%; stretches Mo–S"}, {"frequency_cm-1": 354, "symmetry": "Eg", "allowed_in": "Raman", "gruneisen_parameter": 0.49, "slope_cm-1_per_GPa": 2.9, "kinetic_energy_and_motion": "S 69%, Mo 31%; stretches Mo–S"}, {"frequency_cm-1": 360, "symmetry": "Ag", "allowed_in": "Raman", "gruneisen_parameter": 0.88, "slope_cm-1_per_GPa": 5.3, "kinetic_energy_and_motion": "S 88%; stretches Mo–S"}, {"frequency_cm-1": 433, "symmetry": "Au", "allowed_in": "infrared", "gruneisen_parameter": 0.74, "slope_cm-1_per_GPa": 5.4, "kinetic_energy_and_motion": "S 88%; stretches Mo–S"}, {"frequency_cm-1": 440, "symmetry": "Ag", "allowed_in": "Raman", "gruneisen_parameter": 0.6, "slope_cm-1_per_GPa": 4.4, "kinetic_energy_and_motion": "S 88%; stretches Mo–S"}], "bulk_modulus_GPa": 60, "percent_change_of_axes_for_1_percent_of_volume": {"a": 0.43, "c": 0.14}}, "ground_state": {"method": "r²SCAN", "program": "dft", "energy_above_hull_meV_per_atom": 0, "magnetic_order": "ferromagnetic", "kind_of_order_is_decided_in_this_method": false}, "notes_on_the_results": {"notes": ["The lines at 155, 254 and 287 cm⁻¹ move too unevenly on the two sides to have a single slope. Squeezing and stretching give Grüneisen parameters of −15.82 and −9.47 at 155 cm⁻¹; −0.60 and 0.03 at 254 cm⁻¹; −1.50 and −0.55 at 287 cm⁻¹. Any other figure for such a line is the mean of the two sides', and counts as no value.", "If it's really a metal, free electrons largely hide the infrared lines.", "A separate calculation of its harmonic spectrum, by frozen waves, found no imaginary mode at its own wavevectors.", "The remaining notes are on the crystal's structure and ground state.", "The magnetic order is undecided, since a rougher run with opposed spins, which are slight within the atomic spheres, ended near or below parallel spins and wasn't followed up. DFT often gives a metal weak moments that the real one lacks, so this one's may not be real.", "The ground state's Fermi level lies about 0.4 eV below a gap of about 1.2 eV, with 2 holes between them for every 15 atoms."]}, "run_times": {"this_property": ["r²SCAN relaxation in a fixed cell, 5 runs (15 atoms, 324 k-points, spin-polarised): from 23 s (3 steps) to 90 s (5 steps) on 16 vCPUs, summing to 3.8 min.", "r²SCAN finite-difference Γ-point phonons with their ground state, 3 runs (15 atoms, 324 k-points, spin-polarised): 17 to 23 min each on 16 vCPUs (AMD EPYC), summing to 58 min.", "Together these used 16 vCPU-hours."]}}